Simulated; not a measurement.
{"formula": "MnFe2F8", "space_group": "I-42m", "property": "magnetic ground state among collinear orders", "method": {"name": "r²SCAN+U (U = 1.7 eV on Mn and 2.5 eV on Fe)", "program": "dft", "known_error": "On oxides and halides with a U in our tests, it told rightly whether a magnet has a net moment or is an antiferromagnet in 158 of 184, missed measured ordered moments by 0.3 μB on average, and gave an order to 10 of 11 that really have none. Its competing phases and elements may have used any of our builds. Put on one zero, their energies agreed within 0.13 meV per atom in nine of ten, but about one magnetic run in fifty ended in another state."}, "notes": ["The moments are spins alone, and a site's is that within a sphere whose radius is about 0.4 of its atom's shortest bond.", "A label such as F2 counts that element's sites, in the structure's order.", "In our tests on five chlorides and bromides, the gap in r²SCAN with a U was up to 1.5 eV too narrow. We have tested no fluoride, whose gap may be several eV too narrow."], "caution": "Some of these results are doubtful; see the notes after them.", "values": {"magnetic_order": "antiferromagnetic", "kind_of_order_is_decided_in_this_method": true, "net_moment_μB_per_formula_unit": 0.0, "site_moments_μB": {"Mn": [4.18, -4.18], "Fe": [4.02, -4.02], "F2": [0.09, -0.09]}, "list_of_orders": [{"order": "the ground state's order (spins opposed in none of the Fe–Mn pairs at 3.66 Å, all of the Fe–Fe pairs at 3.69 Å and all of the bridged Fe–Mn pairs at 3.92 Å)", "energy_meV_per_magnetic_atom": -101}, {"order": "spins opposed in half of the Fe–Mn pairs at 3.66 Å, half of the Fe–Fe pairs at 3.69 Å and all of the bridged Fe–Mn pairs at 3.92 Å", "energy_meV_per_magnetic_atom": -81}, {"order": "spins opposed in half of the Fe–Mn pairs at 3.66 Å, all of the Fe–Fe pairs at 3.69 Å and half of the bridged Fe–Mn pairs at 3.92 Å", "energy_meV_per_magnetic_atom": -71}, {"order": "Fe opposed to Mn (spins opposed in all of the Fe–Mn pairs at 3.66 Å, none of the Fe–Fe pairs at 3.69 Å and all of the bridged Fe–Mn pairs at 3.92 Å)", "energy_meV_per_magnetic_atom": -68}, {"order": "parallel spins", "energy_meV_per_magnetic_atom": 0}]}, "structure": {"cell": {"a": 4.698, "c": 11.343}, "sites": [["Mn", "2a", 0, 0, 0], ["Fe", "4e", 0, 0, 0.3206], ["F", "8i", 0.2042, 0.2042, 0.1896], ["F", "8i", 0.2171, 0.2171, 0.427]], "relaxed_in": "r²SCAN+U (U = 1.7 eV on Mn and 2.5 eV on Fe)", "starting_structure": "a calculated one from the Open Quantum Materials Database"}, "ground_state": {"method": "r²SCAN+U", "program": "dft", "energy_above_hull_meV_per_atom": 31}, "notes_on_the_results": {"notes": ["By their coarse meshes of k-points, the list's energies can be several meV off.", "The crystal's relaxation began in space group I-4 with 11 atoms in the primitive cell, and ended within 0.03 Å of the higher symmetry of space group I-42m.", "Spins are parallel out to 3.64 Å, and opposed in all of the Fe–Fe pairs at 3.69 Å and in all of the Fe–Mn pairs at 3.90 Å. The spins form alternating (100) layers, 2.3 Å apart. The pairs that F bridges at over 140° are Fe–F–Mn at 3.90 Å (164°), all opposed.", "This is the lowest state found from ten collinear starts. The list's distances and energies, per Mn or Fe atom, are from rougher runs with fewer k-points, on the structure relaxed from parallel spins. With the two compared states relaxed and with the full k-points, this state lies 106 meV per Mn or Fe atom below parallel spins. The list leaves out further states, from −55 up."]}}